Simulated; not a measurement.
{"formula": "La2ZnPdO6", "space_group": "P2_1/c", "property": "point defect", "of": {"defect": "V on Zn's site"}, "method": {"name": "HSE06 supercell at one k-point, with the atoms held where r²SCAN left them after a search in PBEsol, and corrected for its size", "program": "VASP 6.6.1, with our DFT code for the band gap and the permittivities, and pydefect 0.10.1 for the correction", "known_error": "Twelve levels of V to Ni in five semiconductors, none an oxide or halide, lay 0.2 eV too near the valence band on average and up to 0.75."}, "notes": ["Charges from +3 to −3 were calculated, in a supercell of 80 atoms whose images lie 11.2 Å apart. There, at one mean-value k-point, away from Γ, VASP relaxed 33 defect structures with PBEsol, and then, with r²SCAN, the best at each charge that the defect held. A relaxation stops, often at its first step in the second functional, once it is predicted to gain under 4 meV more in the first or 8 meV in the second, and that gain is counted. One that runs out of steps may have up to 50 meV left. The size correction (after Kumagai and Oba) uses a static permittivity of 22 to 23 by axis.", "Only the nearest neighbours are listed, so longer bonds may be left out.", "In such a compound of Pd, HSE06's gap may be too wide as well as too narrow, and the levels' depths err with it.", "The remaining notes are on the crystal's structure and ground state.", "The gap of an oxide of Zn, Cd, In or tetravalent Sn in r²SCAN is often half the real one."], "caution": "Some of these results are doubtful; see the notes after them.", "values": {"host_band_gap_eV": 2.94, "stable_charges": null, "transition_levels": [{"charges": "+3/+2", "above_valence_band_eV": null, "below_conduction_band_eV": null}, {"charges": "+2/+1", "above_valence_band_eV": null, "below_conduction_band_eV": null}, {"charges": "+1/-2", "above_valence_band_eV": null, "below_conduction_band_eV": null}]}, "structure": {"cell": {"a": 5.583, "b": 5.652, "c": 9.673, "beta": 125.22}, "sites": [["La", "4e", 0.2594, 0.0451, 0.7496], ["Zn", "2a", 0, 0, 0], ["Pd", "2d", 0.5, 0, 0.5], ["O", "4e", 0.169, 0.0186, 0.253], ["O", "4e", 0.2573, 0.7064, 0.0448], ["O", "4e", 0.3409, 0.213, 0.0456]], "relaxed_in": "r²SCAN", "starting_structure": "a calculated one from the Alexandria database"}, "ground_state": {"method": "r²SCAN", "program": "our DFT code", "energy_above_hull_meV_per_atom": 0, "magnetic_order": "none"}, "notes_on_the_results": {"notes": ["VASP then ran HSE06 on six of the defect's structures and on the perfect cell, with the atoms held. Those are the states that were stable in r²SCAN or might become so, with any other spin that lay lowest in PBEsol but that neither of the two could hold, and the hybrid hasn't tested any other charge. The valence-band top is the perfect cell's highest level, moved by r²SCAN's step from its k-point to the true top, and the gap of 2.9 eV is HSE06's by our DFT code.", "A carrier that is widely spread in r²SCAN isn't shown to be localised in the hybrid. In so small a cell its exchange with itself and the size correction then make its level too deep, so that isn't settled.", "The study in r²SCAN doesn't give −2 as a stable charge. In the hybrid, our test of the orbitals doesn't show the last carriers there to be the band's own. They may still lie largely on the host's atoms, so that charge is less sure.", "As the Fermi level rises through the gap, the defect's charge seems to go from +3 to +2, then +1, then −2. (+3/+2) isn't settled, and came out 0.94 eV above the valence-band top and 2.00 eV below the conduction-band bottom. (+2/+1) isn't settled, and came out 2.05 eV above the valence-band top and 0.88 eV below the conduction-band bottom. (+1/−2) isn't settled, and came out 2.26 eV above the valence-band top and 0.67 eV below the conduction-band bottom. It takes more than one electron at once (negative U), and there the charge 0 lies 0.16 eV higher and −1 lies 0.11 eV higher.", "Counting from the valence-band top, the study from r²SCAN's energies, in the same gap, has (+3/+2) at 1.58 eV; (+2/+1) at 2.00 eV; (+1/−2) at 2.68 eV. Not all of that study's levels are settled.", "At a charge of +3, it has 6 O at 1.91 Å, where Zn had 6 O at 2.07 Å. At a charge of +2, with one unpaired electron and 87% of the atoms' spin on one V, it has 6 O at 1.92 to 1.95 Å, where Zn had 6 O at 2.07 Å. At a charge of +1, with two unpaired electrons and 61% of the atoms' spin on one V, it has 6 O at 1.91 to 1.97 Å, where Zn had 6 O at 2.07 Å. At a charge of −2, with one unpaired electron and 71% of the atoms' spin on one V and four Pd, it has 6 O at 1.87 to 1.99 Å, where Zn had 6 O at 2.07 Å.", "At a charge of 0, HSE06 leaves a force of 1.5 eV/Å, net of any in the perfect cell, on an atom of a localised state that misses being stable by 0.16 eV, so that state might gain up to some tenths of an eV by relaxing.", "Where V has a partly filled d or f shell, its levels are less sure, since its structures and spins come from semilocal functionals, and a hybrid too can misplace such a shell. At a charge of −2 the host's own atoms have taken moments in the hybrid, which the runs without spin lack. That can make it far too stable, so these levels and energies can't be trusted. This method has missed carriers that trap themselves on low-spin Co in its oxides, so it may miss one on Pd here, and a level near a band edge may in truth be deeper."]}, "run_times": {"this_property": ["Our DFT code, r²SCAN single point (20 atoms, 36 k-points): 16 s on 4 vCPUs (Intel Xeon).", "Our DFT code, HSE06 single point (20 atoms, 32 k-points): 1.9 min on 16 vCPUs (Intel Xeon).", "Our DFT code, r²SCAN single point with band energies (20 atoms, 72 k-points, bands at 4 k-points): 24 s on 4 vCPUs (Intel Xeon).", "Our DFT code, r²SCAN DFPT Γ-point phonons, permittivity and Born charges with their ground state (20 atoms, 75 k-points, further k-points of its own for the field's response): 82 s on 16 vCPUs (Intel Xeon).", "pydefect, finite-size charge corrections, 41 runs: 1 to 3 s each on 4 vCPUs, summing to 84 s.", "Its runs, timed or not, include those on the perfect crystal, and the semilocal search for the defect's structures."]}}